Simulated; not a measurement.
{"formula": "CrMn2SnN", "space_group": "P4/mmm", "property": "relaxed structure and formation energy", "method": {"name": "r²SCAN", "program": "dft", "known_error": "On magnetic metals in our tests, it missed measured formation enthalpies by 0.08 eV per atom and volumes by 2% on average. Its competing phases and elements may have used any of our builds. Put on one zero, their energies agreed within 0.13 meV per atom in nine of ten, but about one magnetic run in fifty ended in another state."}, "notes": ["A learned potential took the relaxation's first steps, and DFT finished it. No distortion of lower symmetry was looked for, except any that an order of spins or orbitals brings, so the crystal may be unstable against one.", "The values with spin–orbit coupling rest on a further run, with no atom moved and the spins started along c. All the others leave it out.", "The hull is built from a list of measured and predicted phases of these elements, in the same method. Most of those were relaxed by a learned potential and then loosely by DFT, which in a few left the potential's cell as it was.", "In our tests the cohesive energies of 22 transition metals missed by 0.4 eV per atom on average, and a compound carries its elements' errors in proportion.", "The states at the Fermi level are averaged over about 0.1 eV.", "Our list of phases has no other structure of this formula, so none was compared.", "r²SCAN can give a metal moments that are too large, or that the real one lacks, and can choose the wrong order.", "r²SCAN's large moments on Mn made several metals' volumes over 5% too large in our tests."], "caution": "Some of these results are doubtful; see the notes after them.", "values": {"formation_energy_eV_per_atom": -0.329, "energy_above_hull_meV_per_atom": 52, "cohesive_energy_eV_per_atom": 3.93, "band_gap_eV": 0.0, "states_at_fermi_level_per_eV_per_atom": 0.3, "unenhanced_sommerfeld_coefficient_mJ_per_K2_per_mol_of_atoms": 0.7, "density_g_per_cm3": 7.04, "volume_Å3_per_atom": 13.89, "magnetic_order": "antiferromagnetic", "kind_of_order_is_decided_in_this_method": true, "net_moment_μB_per_formula_unit": 0.0, "formation_energy_with_spin_orbit_eV_per_atom": -0.328, "band_gap_with_spin_orbit_eV": 0.0, "states_at_fermi_level_with_spin_orbit_per_eV_per_atom": 0.3, "dimensions_of_bonding": 3, "is_polar": false, "nearest_neighbours_Å": {"Mn–N": 2.05, "Cr–N": 2.07, "Cr–Sn": 2.9}, "neighbours": {"Cr": "2 N at 2.07 Å (180° apart), 4 Sn at 2.90 Å and 8 Mn at 2.91 Å", "Mn": "2 N at 2.05 Å (180° apart), 4 Mn at 2.90 Å, 4 Cr at 2.91 Å and 4 Sn at 2.91 Å", "Sn": "4 Cr at 2.90 Å and 8 Mn at 2.91 Å [cuboctahedron]", "N": "4 Mn at 2.05 Å and 2 Cr at 2.07 Å [NMn₄Cr₂ octahedron]"}, "lowest_mixture_of_other_formulas": [{"formula": "CrN", "space_group": "Fm-3m", "share_of_atoms": 0.4, "formation_energy_eV_per_atom": -0.862, "structure_is_from": "the Materials Project"}, {"formula": "Mn3Sn2", "space_group": "Pnma", "share_of_atoms": 0.333, "formation_energy_eV_per_atom": -0.062, "structure_is_from": "the Materials Project"}, {"formula": "Mn3Sn", "space_group": "Pm-3m", "share_of_atoms": 0.267, "formation_energy_eV_per_atom": -0.056, "structure_is_by_analogy": true}], "energy_above_that_mixture_meV_per_atom": 52}, "structure": {"cell": {"a": 4.098, "c": 4.136}, "sites": [["Cr", "1a", 0, 0, 0], ["Mn", "2e", 0, 0.5, 0.5], ["Sn", "1c", 0.5, 0.5, 0], ["N", "1b", 0, 0, 0.5]], "relaxed_in": "r²SCAN", "before_relaxation": {"source": "a calculated one from the Alexandria database", "space_group": "P4/mmm", "cell": {"a": 3.966, "c": 3.97}, "sites": [["Cr", "1a", 0, 0, 0], ["Mn", "2e", 0, 0.5, 0.5], ["Sn", "1c", 0.5, 0.5, 0], ["N", "1b", 0, 0, 0.5]]}}, "notes_on_the_results": {"notes": ["The formation energy is relative to antiferromagnetic bcc Cr, antiferromagnetic δ-Mn (lower in r²SCAN than its usual form), grey Sn and N₂ molecules.", "The Mn₃Sn in the mixture lies 17 meV per atom below a measured form, which is in space group P6_3/mmc (COD 1522909).", "In its magnetic order, a distortion shifts atoms by up to 0.07 Å, which is averaged out in the structure that is given.", "Its electrons could fill whole bands, but these overlap the next by at least 1.27 eV."]}, "run_times": {"relaxation_and_ground_state": ["The learned potential PET-OMat, first guess at the structure, which DFT may not use (5 atoms): 7 s on 4 vCPUs (AMD EPYC).", "r²SCAN single point, 13 runs (spin-polarised): from 6 s (5 atoms, 128 k-points) to 41 s (10 atoms, 576 k-points) on 4 vCPUs, summing to 3.6 min.", "r²SCAN single point (10 atoms, 300 k-points, spin-polarised, light settings): 8 s on 16 vCPUs (Intel Xeon).", "r²SCAN relaxation, with its SCF unconverged (5 atoms, 588 k-points, spin-polarised, 1 step): 91 s on 4 vCPUs (Intel Xeon).", "r²SCAN relaxation (5 atoms, 588 k-points, spin-polarised, 9 steps): 2.1 min on 16 vCPUs (AMD EPYC).", "r²SCAN relaxation, 3 runs (spin-polarised): from 13 s (5 atoms, 1,152 k-points, 5 steps) to 26 s (10 atoms, 294 k-points, 7 steps) on 16 vCPUs (AMD EPYC), summing to 52 s.", "r²SCAN single point with band energies (10 atoms, 576 k-points, bands at 160 k-points, spin-polarised): 22 s on 16 vCPUs (AMD EPYC).", "r²SCAN single point with density of states (10 atoms, 128 k-points, 1,024-point k-mesh for the density of states, spin-polarised): 13 s on 16 vCPUs (AMD EPYC).", "r²SCAN+SOC single point with density of states (10 atoms, 128 k-points, 1,024-point k-mesh for the density of states): 17 s on 16 vCPUs (AMD EPYC).", "Together these used 85 vCPU-minutes."]}}